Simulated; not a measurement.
{"formula": "Ni3S4", "space_group": "Fd-3m", "property": "relaxed structure and ground state", "method": {"name": "vdW-DF-cx", "program": "VASP 6.6.1", "in_general": "The crystal is relaxed with density functional theory in VASP, a plane-wave PAW code, using vdW-DF-cx, a nonlocal van der Waals functional, with spin. DFT starts from a learned potential's guess (PET-MAD or PET-OMat) where that lies near the starting structure, and from the starting structure too where the guess goes far. A few collinear magnetic orders are tried wherever a moment survives, and the relaxation keeps the starting symmetry unless such an order lowers it. All this is at 0 K, for perfectly ordered crystals, without zero-point energy, spin–orbit coupling or a Hubbard U. VASP gives the energies, forces and stresses, and our own optimiser moves the atoms and the cell, with the stress corrected for the finite cutoff."}, "values": {"volume_Å3_per_atom": 14.61, "density_g_per_cm3": 4.94, "formation_energy_eV_per_atom": -0.468, "band_gap_eV": 0.0, "magnetic_order": "none"}, "structure": {"origin_choice": 2, "cell": {"a": 9.353}, "sites": [["Ni", "8a", 0.125, 0.125, 0.125], ["Ni", "16d", 0.5, 0.5, 0.5], ["S", "32e", 0.2584, 0.2584, 0.2584]], "relaxed_in": "vdW-DF-cx", "starting_structure": "a measured one from the Crystallography Open Database", "before_relaxation": {"space_group": "Fd-3m", "origin_choice": 2, "cell": {"a": 9.457}, "sites": [["Ni", "8a", 0.125, 0.125, 0.125], ["Ni", "16d", 0.5, 0.5, 0.5], ["S", "32e", 0.26, 0.26, 0.26]]}}, "measured": ["Measured at an unlisted temperature: a = 9.457 Å (Arkiv for Mineralogi och Geologi 24, 1, 1947; COD 9009863). Cells that old were often given in kX units, and so may be 0.2% too short. The relaxed volume is 3.3% smaller. In the measured cell, the relaxed fractional coordinates put every atom within 0.03 Å of its measured place."], "notes_on_the_results": {"notes": ["Relaxed Ni₃S₄: space group Fd-3m, 14 atoms in the primitive cell, 14.61 Å³ per atom, 4.94 g/cm³", "Neighbours: Ni1 has 4 S at 2.16 Å [NiS₄ tetrahedron]. Ni2 has 6 S at 2.26 Å [NiS₆ octahedron, angles 86 to 94°]. S has 4 Ni (1 at 2.16 and 3 at 2.26 Å). The shortest Ni–Ni distance is 3.31 Å.", "Formation energy: −0.468 eV per atom, from ferromagnetic fcc Ni (space group Fm-3m) and orthorhombic S₈ (space group Fddd).", "Magnetism: no moments. No lower state came from starting with parallel or opposed spins.", "Band gap (vdW-DF-cx): none, so it is a metal. The density of states at the Fermi level, averaged over about 0.1 eV, is 0.63 per eV per atom."]}, "run_times": {"this_calculation": ["VASP, vdW-DF-cx single point, 12 runs (14 atoms): from 50 s (128 k-points, light settings) to 6.7 min (5×5×5 k-mesh, spin-polarised, light settings) on 16 vCPUs, summing to 22 min.", "VASP, vdW-DF-cx single point, 3 runs (28 atoms, 64 k-points, spin-polarised, light settings): 3.6 to 5.2 min each on 32 vCPUs, summing to 14 min.", "The learned potential PET-OMat, finite-difference Hessian to precondition DFT's relaxation (14 atoms): 10 s on 4 vCPUs (AMD EPYC).", "VASP, vdW-DF-cx relaxation (14 atoms, 5×5×5 k-mesh, 3 steps): 3.0 min on 16 vCPUs (Intel Xeon).", "VASP, vdW-DF-cx single point with band energies (14 atoms, 6×6×6 k-mesh, bands at 29 k-points): 2.1 min on 16 vCPUs (AMD EPYC).", "Together these used 15 vCPU-hours."]}}